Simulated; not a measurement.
{"formula": "AgScS2", "space_group": "R3m", "property": "elastic stiffness", "method": {"name": "r²SCAN, from the stresses under strains of about 1% with the atoms relaxed, at 0 K", "program": "dft", "known_error": "In our tests of r²SCAN on semiconductors and insulators without moments, the bulk modulus was typically 6% from the measured one (167 crystals), and the shear modulus 4%, mostly too high (57)."}, "notes": ["The constants are the independent ones, in Voigt's notation, with x along a and y in the plane of a and b.", "The remaining notes are on the crystal's structure and ground state.", "r²SCAN puts Cu's and Ag's filled d levels too high, so such a compound's gap is typically 0.6 to 1.1 eV too narrow, and can close."], "caution": "The crystal's structure or ground state is in some doubt; see the notes after the results.", "structure": {"cell": {"a": 3.721, "c": 19.568}, "sites": [["Ag", "3a", 0, 0, 0], ["Sc", "3a", 0, 0, 0.1671], ["S", "3a", 0, 0, 0.574], ["S", "3a", 0, 0, 0.7599]], "relaxed_in": "r²SCAN", "starting_structure": "a calculated one from the Alexandria database"}, "values": {"bulk_modulus_GPa": null, "shear_modulus_GPa": null, "young_modulus_GPa": null, "poisson_ratio": null, "elastically_stable": false, "elastic_constants_GPa": {"C11": 135, "C12": 50.4, "C13": 49.5, "C33": 127, "C44": -22.0, "C14": -2.9}, "density_g_per_cm3": 4.61}, "ground_state": {"method": "r²SCAN", "program": "dft", "energy_above_hull_meV_per_atom": 39, "magnetic_order": "none"}, "notes_on_the_results": {"notes": ["The crystal is mechanically unstable, and has no moduli: the strain ε₄ lowers its energy.", "The remaining notes are on the crystal's structure and ground state.", "The crystal lies 39 meV per atom above another structure of this formula, one from Alexandria in space group C2."]}, "run_times": {"this_property": ["r²SCAN relaxation in a fixed cell for the elastic constants, 5 runs (4 atoms, 256 k-points): from 10 s (3 steps) to 31 s (5 steps) on 4 vCPUs (Intel Xeon), summing to 1.9 min."]}}